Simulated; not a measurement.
{"formula": "Ta5Ge3", "space_group": "I4/mcm", "property": "Bader charges", "method": {"name": "r²SCAN, with Bader's analysis of the density", "program": "our DFT code", "known_error": "In our tests on over 100 crystals, our DFT code's and VASP's mean charges of an element differed by 0.01 e in the median, and by about 0.3 e at most, in perchlorates, where our DFT code's match a calculation with all the electrons."}, "notes": ["Sites are numbered by element in the order of the structure's list, and are given only where an element's atoms differ by 0.05 e or more.", "A Bader charge is not an oxidation state: in a salt it's usually smaller, and in an alloy it also counts how the atoms share the space.", "Our own script averages the atoms' charges, and gives any maximum of the density on a bond between two like atoms of a non-metal or metalloid to those atoms.", "Electrons between the atoms, as in an electride, count as an atom's unless the density has a maximum there.", "The values leave out spin–orbit coupling."], "structure": {"cell": {"a": 10.106, "c": 5.16}, "sites": [["Ta", "4b", 0, 0.5, 0.25], ["Ta", "16k", 0.0745, 0.2231, 0], ["Ge", "4a", 0, 0, 0.25], ["Ge", "8h", 0.1667, 0.6667, 0]], "relaxed_in": "r²SCAN", "starting_structure": "a calculated one from the Materials Project"}, "values": {"mean_charges_e": {"Ta": 0.72, "Ge": -1.19}, "charges_of_unlike_sites_e": {"Ta1": 0.63, "Ta2": 0.74, "Ge1": -1.15, "Ge2": -1.21}, "mean_basin_volumes_Å3": {"Ta": 15.7, "Ge": 17.8}}, "ground_state": {"method": "r²SCAN", "program": "our DFT code", "energy_above_hull_meV_per_atom": 21, "magnetic_order": "none"}, "notes_on_the_results": {"notes": ["The remaining notes are on the crystal's structure and ground state.", "The crystal lies 21 meV per atom above another structure of this formula, one from our own calculations in space group I4/mcm too but with its atoms arranged differently.", "Spin–orbit coupling takes the ground state's density of states at the Fermi level from 0.41 to 0.32 per eV per atom."]}, "run_times": {"this_property": ["Our DFT code, r²SCAN single point with Bader charges (16 atoms, 360 k-points): 82 s on 4 vCPUs (AMD EPYC)."]}}